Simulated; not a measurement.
{"formula": "Y2Co3Ni", "space_group": "R-3m", "property": "surface energy and work function", "of": {"face": "(0 1 -1 2)", "terminations": ["Y, with CoNi at 0.86 Å beneath it as cut", "2 Co, with Y at 0.94 Å beneath it as cut"]}, "method": {"name": "r²SCAN on a slab", "program": "dft", "known_error": "In our r²SCAN tests on four faces of Fe and Ni, work functions were 0.25 to 1.0 eV too low, and Fe's mean surface energy matched measurement; other magnets' are untested."}, "notes": ["The slab was started in the crystal's magnetic order, and no other was tried at the face.", "The surface stress is rough: in our test on one face of a metal, it went from 0.8 to 1.9 N/m with the mesh and the thickness.", "The moments are sizes, for each element's outermost atoms, however deep those lie. Each is within a sphere whose radius is about 0.4 of its atom's shortest bond, so a change in that bond at the face changes the value by that alone.", "The slab's two sides differ, so its energy and stress are their means, and any pair of numbers is in the order of the terminations.", "The slab is bare and stoichiometric. A learned potential (PET-OMat) chose its cut and starting positions, from which r²SCAN relaxed it, with its middle held. A reconstruction may have been missed, and no other thickness was tried.", "The remaining notes are on the crystal's structure and ground state.", "r²SCAN puts the magnetic metals Cr, Fe and Co too low in energy beside many of their compounds, so one that has been made can seem unstable, most of all where that element is among its competing phases.", "r²SCAN can give a metal moments that are too large, or that the real one lacks, and can choose the wrong order."], "structure": {"cell": {"a": 4.932, "c": 13.248}, "sites": [["Y", "6c", 0, 0, 0.3806], ["Co", "9d", 0.5, 0, 0.5], ["Ni", "3a", 0, 0, 0]], "relaxed_in": "r²SCAN", "starting_structure": "a calculated one from the Alexandria database", "slab": {"atoms": 18, "thickness_A": 10.8, "surface_cell": {"a": 4.93, "b": 5.25, "gamma": 90.0}}}, "values": {"mean_surface_energy_J_per_m2": 1.76, "work_function_eV": [2.74, 3.71], "mean_tensile_surface_stress_averaged_over_directions_N_per_m": 1.3, "outer_atoms_move_out_from_slab_middle_A": [{"Y": 0.06}, {"Co": -0.28}], "moment_within_spheres_of_topmost_atoms_μB": [{"Co": 1.61}, {"Co": 1.76}], "their_moment_within_spheres_in_the_crystal_μB": [{"Co": 1.57}, {"Co": 1.57}]}, "ground_state": {"method": "r²SCAN", "program": "dft", "energy_above_hull_meV_per_atom": 33, "magnetic_order": "ferromagnetic"}, "notes_on_the_results": {"notes": ["The cut breaks 30.9 Y–Co (2.93 to 3.17 Å), 7.7 Co–Co (2.47 Å), 7.7 Co–Ni (2.63 Å), 7.7 Y–Ni (2.92 Å) and 7.7 Y–Y (3.11 Å) bonds per nm², for the two new faces together.", "Another cut of this face gives 1.73 J/m², as the mean of its two sides.", "Another cut of this face gives 1.77 J/m²."]}, "run_times": {"this_property": ["The learned potential PET-OMat, first guess at the structure, which DFT may not use (6 atoms): 6 s on 4 vCPUs (AMD EPYC).", "The learned potential PET-OMat, screening and relaxations of candidate slabs, 3 runs (at most 96 atoms): from 43 s (1 face) to 6.1 min (12 faces) on 16 vCPUs, summing to 8.2 min.", "r²SCAN relaxation in a fixed cell, 7 runs (spin-polarised, cell with vacuum): from 29 s (18 atoms, 64 k-points, 4 steps) to 3.9 min (36 atoms, 35 k-points, 10 steps) on 16 vCPUs (AMD EPYC), summing to 12 min.", "r²SCAN single point, 14 runs (spin-polarised): from 21 s (6 atoms, 1,815 k-points) to 5.8 min (36 atoms, 64 k-points, cell with vacuum) on 16 vCPUs, summing to 22 min.", "Together these used 11 vCPU-hours.", "These runs were for 7 cuts of its faces together."]}}